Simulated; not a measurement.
{"series": "A free film of a compound in the phase tetragonal (P4₂/nmc) with (001) faces, 6 layers of cations thick, at its crystal's own lattice, with 1 × (O replaced by NH) on each face of the cell", "what_changes": "the compound", "about": "These values are gathered from the members' own records, and the series may have further members that aren't given here. A pair of members is compared in the methods that have both. The methods disagree on it if two put it in opposite orders, each by more than any stated margin, and it's otherwise too close to tell if one is within that margin. Signs are counted likewise. A percentage is null where the mean size is within the margin. Agreement between methods doesn't show that they're right.", "quantities": [{"quantity": "the mean surface energy of its two faces, against free NH3 and H2O at 0 K, in J/m²", "methods_and_checks": ["Single points, in VASP unless another code is named, on r²SCAN+rVV10 structures that the learned potential PET-MAD searched, at 0 K with static nuclei. One-shot HSE06 is HSE06's energy and levels on r²SCAN+rVV10's orbitals, without self-consistency. It hasn't been checked against measurements. A search with twice the effort, from another seed, found a lower form, by over 0.02 J/m², in 3 of 34 films with an ending or moved ions that keep their phase. The largest gain was 0.09 J/m², or 8% of their mean surface energy. The records give the forms so found, but a film with no such start may have missed as much."], "members": [{"member": "HfO2", "note": "A film that we count as having left this phase is 0.09 J/m² lower in r²SCAN+rVV10. The bare film that its change counts from is only metastable, 0.19 J/m² over one that has left the phase, in r²SCAN+rVV10.", "r²SCAN+rVV10": 2.393, "r²SCAN": 2.134, "PBEsol": 2.031, "LDA": 2.312, "one-shot HSE06": 1.939, "HSE06": 1.933}, {"member": "ZrO2", "note": "The bare film that its change counts from is only metastable, 0.03 J/m² over one that has left the phase, in r²SCAN+rVV10.", "r²SCAN+rVV10": 2.318, "r²SCAN": 2.08, "PBEsol": 1.993, "LDA": 2.279, "one-shot HSE06": 1.917, "HSE06": 1.923}, {"member": "Hf0.5Zr0.5O2", "note": "A film that we count as having left this phase is 0.04 J/m² lower in r²SCAN+rVV10. The bare film that its change counts from is only metastable, 0.13 J/m² over one that has left the phase, in r²SCAN+rVV10.", "r²SCAN+rVV10": 2.346, "r²SCAN": 2.097, "PBEsol": 2.006, "LDA": 2.291, "one-shot HSE06": 1.922, "HSE06": 1.923}], "agreement": {"margin": 0.02, "all methods": {"on_each_member's_sign": {"agree": 3, "disagree": 0}, "on_each_pair's_order": {"agree": 0, "disagree": 0, "too_close_to_tell": 3}}, "r²SCAN against r²SCAN+rVV10": {"on_each_member's_sign": {"agree": 3, "disagree": 0}, "on_each_pair's_order": {"agree": 2, "disagree": 0, "too_close_to_tell": 1}, "mean_difference": -0.249, "mean_absolute_difference_as_percent_of_the_mean_size": 10.6, "mean_absolute_difference_in_changes_between_members_as_percent_of_their_mean_size": 28.0}, "PBEsol against r²SCAN+rVV10": {"on_each_member's_sign": {"agree": 3, "disagree": 0}, "on_each_pair's_order": {"agree": 2, "disagree": 0, "too_close_to_tell": 1}, "mean_difference": -0.342, "mean_absolute_difference_as_percent_of_the_mean_size": 14.6, "mean_absolute_difference_in_changes_between_members_as_percent_of_their_mean_size": 49.3}, "LDA against r²SCAN+rVV10": {"on_each_member's_sign": {"agree": 3, "disagree": 0}, "on_each_pair's_order": {"agree": 2, "disagree": 0, "too_close_to_tell": 1}, "mean_difference": -0.0583, "mean_absolute_difference_as_percent_of_the_mean_size": 2.5, "mean_absolute_difference_in_changes_between_members_as_percent_of_their_mean_size": 56.0}, "one-shot HSE06 against r²SCAN+rVV10": {"on_each_member's_sign": {"agree": 3, "disagree": 0}, "on_each_pair's_order": {"agree": 1, "disagree": 0, "too_close_to_tell": 2}, "mean_difference": -0.426, "mean_absolute_difference_as_percent_of_the_mean_size": 18.1, "mean_absolute_difference_in_changes_between_members_as_percent_of_their_mean_size": 70.7}, "HSE06 against r²SCAN+rVV10": {"on_each_member's_sign": {"agree": 3, "disagree": 0}, "on_each_pair's_order": {"agree": 0, "disagree": 0, "too_close_to_tell": 3}, "mean_difference": -0.426, "mean_absolute_difference_as_percent_of_the_mean_size": 18.1, "mean_absolute_difference_in_changes_between_members_as_percent_of_their_mean_size": 86.7}}}, {"quantity": "the film's energy over the compound's usual crystal, against free NH3 and H2O at 0 K, in meV per cation", "methods_and_checks": ["Single points, in VASP unless another code is named, on r²SCAN+rVV10 structures that the learned potential PET-MAD searched, at 0 K with static nuclei. One-shot HSE06 is HSE06's energy and levels on r²SCAN+rVV10's orbitals, without self-consistency. It hasn't been checked against measurements. A search with twice the effort, from another seed, found a lower form, by over 0.02 J/m², in 3 of 34 films with an ending or moved ions that keep their phase. The largest gain was 0.09 J/m², or 8% of their mean surface energy. The records give the forms so found, but a film with no such start may have missed as much."], "members": [{"member": "HfO2", "note": "A film that we count as having left this phase is 0.09 J/m² lower in r²SCAN+rVV10. The bare film that its change counts from is only metastable, 0.19 J/m² over one that has left the phase, in r²SCAN+rVV10.", "r²SCAN+rVV10": 760.7, "r²SCAN": 711.8, "PBEsol": 672.0, "LDA": 725.9, "one-shot HSE06": 668.1, "HSE06": 665.9}, {"member": "ZrO2", "note": "The bare film that its change counts from is only metastable, 0.03 J/m² over one that has left the phase, in r²SCAN+rVV10.", "r²SCAN+rVV10": 684.1, "r²SCAN": 638.9, "PBEsol": 614.4, "LDA": 667.4, "one-shot HSE06": 612.0, "HSE06": 612.4}, {"member": "Hf0.5Zr0.5O2", "note": "A film that we count as having left this phase is 0.04 J/m² lower in r²SCAN+rVV10. The bare film that its change counts from is only metastable, 0.13 J/m² over one that has left the phase, in r²SCAN+rVV10.", "r²SCAN+rVV10": 720.1, "r²SCAN": 672.9, "PBEsol": 641.6, "LDA": 695.3, "one-shot HSE06": 638.1, "HSE06": 637.1}], "agreement": {"margin": 3.0, "all methods": {"on_each_member's_sign": {"agree": 3, "disagree": 0}, "on_each_pair's_order": {"agree": 3, "disagree": 0}}, "r²SCAN against r²SCAN+rVV10": {"on_each_member's_sign": {"agree": 3, "disagree": 0}, "on_each_pair's_order": {"agree": 3, "disagree": 0}, "mean_difference": -47.1, "mean_absolute_difference_as_percent_of_the_mean_size": 6.5, "mean_absolute_difference_in_changes_between_members_as_percent_of_their_mean_size": 4.8}, "PBEsol against r²SCAN+rVV10": {"on_each_member's_sign": {"agree": 3, "disagree": 0}, "on_each_pair's_order": {"agree": 3, "disagree": 0}, "mean_difference": -79.0, "mean_absolute_difference_as_percent_of_the_mean_size": 10.9, "mean_absolute_difference_in_changes_between_members_as_percent_of_their_mean_size": 24.8}, "LDA against r²SCAN+rVV10": {"on_each_member's_sign": {"agree": 3, "disagree": 0}, "on_each_pair's_order": {"agree": 3, "disagree": 0}, "mean_difference": -25.4, "mean_absolute_difference_as_percent_of_the_mean_size": 3.5, "mean_absolute_difference_in_changes_between_members_as_percent_of_their_mean_size": 23.6}, "one-shot HSE06 against r²SCAN+rVV10": {"on_each_member's_sign": {"agree": 3, "disagree": 0}, "on_each_pair's_order": {"agree": 3, "disagree": 0}, "mean_difference": -82.2, "mean_absolute_difference_as_percent_of_the_mean_size": 11.4, "mean_absolute_difference_in_changes_between_members_as_percent_of_their_mean_size": 26.8}, "HSE06 against r²SCAN+rVV10": {"on_each_member's_sign": {"agree": 3, "disagree": 0}, "on_each_pair's_order": {"agree": 3, "disagree": 0}, "mean_difference": -83.2, "mean_absolute_difference_as_percent_of_the_mean_size": 11.5, "mean_absolute_difference_in_changes_between_members_as_percent_of_their_mean_size": 30.2}}}, {"quantity": "the film's gap, in eV", "methods_and_checks": ["Single points, in VASP unless another code is named, on r²SCAN+rVV10 structures that the learned potential PET-MAD searched, at 0 K with static nuclei. One-shot HSE06 is HSE06's energy and levels on r²SCAN+rVV10's orbitals, without self-consistency. The crystals' ionisation energies in HSE06, one-shot or self-consistent, against 9 from photoemission on oxides and GaN: 7% off on average (our mark is 10%), and 3 are too large in size; the changes between them are 71% off (mark 50%), and 24 of 27 go the right way. This missed our marks. A search with twice the effort, from another seed, found a lower form, by over 0.02 J/m², in 3 of 34 films with an ending or moved ions that keep their phase. The largest gain was 0.09 J/m², or 8% of their mean surface energy. The records give the forms so found, but a film with no such start may have missed as much. With hydrogen on the faces, the levels depend on which of several nearly tied arrangements is lowest. In 33 of our first 94 watered films with several forms, those within 0.1 eV of each other differed by over 0.5 eV in the vacuum's step, and by up to 1.9 eV, or 30% of an ionisation energy. One-shot gaps are wider than self-consistent ones by 10% in TiO2, 32% in CeO2, and within 5% of them in our other compounds that had both."], "members": [{"member": "HfO2", "note": "A film that we count as having left this phase is 0.09 J/m² lower in r²SCAN+rVV10. The bare film that its change counts from is only metastable, 0.19 J/m² over one that has left the phase, in r²SCAN+rVV10.", "r²SCAN+rVV10": 3.37, "one-shot HSE06": 4.39, "HSE06": 4.31}, {"member": "ZrO2", "note": "The bare film that its change counts from is only metastable, 0.03 J/m² over one that has left the phase, in r²SCAN+rVV10.", "r²SCAN+rVV10": 3.03, "one-shot HSE06": 4.01, "HSE06": 3.92}, {"member": "Hf0.5Zr0.5O2", "note": "A film that we count as having left this phase is 0.04 J/m² lower in r²SCAN+rVV10. The bare film that its change counts from is only metastable, 0.13 J/m² over one that has left the phase, in r²SCAN+rVV10.", "r²SCAN+rVV10": 3.22, "one-shot HSE06": 4.21, "HSE06": 4.13}], "agreement": {"margin": 0.05, "all methods": {"on_each_member's_sign": {"agree": 3, "disagree": 0}, "on_each_pair's_order": {"agree": 3, "disagree": 0}}, "one-shot HSE06 against r²SCAN+rVV10": {"on_each_member's_sign": {"agree": 3, "disagree": 0}, "on_each_pair's_order": {"agree": 3, "disagree": 0}, "mean_difference": 0.997, "mean_absolute_difference_as_percent_of_the_mean_size": 31.1, "mean_absolute_difference_in_changes_between_members_as_percent_of_their_mean_size": 11.8}, "HSE06 against r²SCAN+rVV10": {"on_each_member's_sign": {"agree": 3, "disagree": 0}, "on_each_pair's_order": {"agree": 3, "disagree": 0}, "mean_difference": 0.913, "mean_absolute_difference_as_percent_of_the_mean_size": 28.5, "mean_absolute_difference_in_changes_between_members_as_percent_of_their_mean_size": 14.7}}}, {"quantity": "the crystal's ionisation energy through the film's faces, as their mean, in eV", "methods_and_checks": ["Single points, in VASP unless another code is named, on r²SCAN+rVV10 structures that the learned potential PET-MAD searched, at 0 K with static nuclei. One-shot HSE06 is HSE06's energy and levels on r²SCAN+rVV10's orbitals, without self-consistency. The crystals' ionisation energies in HSE06, one-shot or self-consistent, against 9 from photoemission on oxides and GaN: 7% off on average (our mark is 10%), and 3 are too large in size; the changes between them are 71% off (mark 50%), and 24 of 27 go the right way. This missed our marks. A search with twice the effort, from another seed, found a lower form, by over 0.02 J/m², in 3 of 34 films with an ending or moved ions that keep their phase. The largest gain was 0.09 J/m², or 8% of their mean surface energy. The records give the forms so found, but a film with no such start may have missed as much. With hydrogen on the faces, the levels depend on which of several nearly tied arrangements is lowest. In 33 of our first 94 watered films with several forms, those within 0.1 eV of each other differed by over 0.5 eV in the vacuum's step, and by up to 1.9 eV, or 30% of an ionisation energy. One-shot gaps are wider than self-consistent ones by 10% in TiO2, 32% in CeO2, and within 5% of them in our other compounds that had both."], "members": [{"member": "HfO2", "note": "A film that we count as having left this phase is 0.09 J/m² lower in r²SCAN+rVV10. The bare film that its change counts from is only metastable, 0.19 J/m² over one that has left the phase, in r²SCAN+rVV10.", "r²SCAN+rVV10": 7.29, "one-shot HSE06": 8.0, "HSE06": 8.01}, {"member": "ZrO2", "note": "The bare film that its change counts from is only metastable, 0.03 J/m² over one that has left the phase, in r²SCAN+rVV10.", "r²SCAN+rVV10": 7.13, "one-shot HSE06": 7.86, "HSE06": 7.87}, {"member": "Hf0.5Zr0.5O2", "note": "A film that we count as having left this phase is 0.04 J/m² lower in r²SCAN+rVV10. The bare film that its change counts from is only metastable, 0.13 J/m² over one that has left the phase, in r²SCAN+rVV10.", "r²SCAN+rVV10": 7.22, "one-shot HSE06": 7.94, "HSE06": 7.94}], "agreement": {"margin": 0.05, "all methods": {"on_each_member's_sign": {"agree": 3, "disagree": 0}, "on_each_pair's_order": {"agree": 3, "disagree": 0}}, "one-shot HSE06 against r²SCAN+rVV10": {"on_each_member's_sign": {"agree": 3, "disagree": 0}, "on_each_pair's_order": {"agree": 3, "disagree": 0}, "mean_difference": 0.72, "mean_absolute_difference_as_percent_of_the_mean_size": 10.0, "mean_absolute_difference_in_changes_between_members_as_percent_of_their_mean_size": 12.5}, "HSE06 against r²SCAN+rVV10": {"on_each_member's_sign": {"agree": 3, "disagree": 0}, "on_each_pair's_order": {"agree": 3, "disagree": 0}, "mean_difference": 0.727, "mean_absolute_difference_as_percent_of_the_mean_size": 10.1, "mean_absolute_difference_in_changes_between_members_as_percent_of_their_mean_size": 12.5}}}, {"quantity": "the energy of the change from the bare film, against free NH3 and H2O at 0 K, in eV for each (O replaced by NH)", "methods_and_checks": ["Single points, in VASP unless another code is named, on r²SCAN+rVV10 structures that the learned potential PET-MAD searched, at 0 K with static nuclei. One-shot HSE06 is HSE06's energy and levels on r²SCAN+rVV10's orbitals, without self-consistency. It hasn't been checked against measurements. A search with twice the effort, from another seed, found a lower form, by over 0.02 J/m², in 3 of 34 films with an ending or moved ions that keep their phase. The largest gain was 0.09 J/m², or 8% of their mean surface energy. The records give the forms so found, but a film with no such start may have missed as much."], "members": [{"member": "HfO2", "note": "A film that we count as having left this phase is 0.09 J/m² lower in r²SCAN+rVV10. The bare film that its change counts from is only metastable, 0.19 J/m² over one that has left the phase, in r²SCAN+rVV10.", "r²SCAN+rVV10": 0.982, "r²SCAN": 1.028, "PBEsol": 0.932, "LDA": 0.894, "one-shot HSE06": 0.961, "HSE06": 0.959}, {"member": "ZrO2", "note": "The bare film that its change counts from is only metastable, 0.03 J/m² over one that has left the phase, in r²SCAN+rVV10.", "r²SCAN+rVV10": 1.08, "r²SCAN": 1.121, "PBEsol": 1.031, "LDA": 0.992, "one-shot HSE06": 1.045, "HSE06": 1.049}, {"member": "Hf0.5Zr0.5O2", "note": "A film that we count as having left this phase is 0.04 J/m² lower in r²SCAN+rVV10. The bare film that its change counts from is only metastable, 0.13 J/m² over one that has left the phase, in r²SCAN+rVV10.", "r²SCAN+rVV10": 1.029, "r²SCAN": 1.072, "PBEsol": 0.978, "LDA": 0.939, "one-shot HSE06": 0.999, "HSE06": 0.999}], "agreement": {"margin": 0.03, "all methods": {"on_each_member's_sign": {"agree": 3, "disagree": 0}, "on_each_pair's_order": {"agree": 3, "disagree": 0}}, "r²SCAN against r²SCAN+rVV10": {"on_each_member's_sign": {"agree": 3, "disagree": 0}, "on_each_pair's_order": {"agree": 3, "disagree": 0}, "mean_difference": 0.0433, "mean_absolute_difference_as_percent_of_the_mean_size": 4.2, "mean_absolute_difference_in_changes_between_members_as_percent_of_their_mean_size": 5.1}, "PBEsol against r²SCAN+rVV10": {"on_each_member's_sign": {"agree": 3, "disagree": 0}, "on_each_pair's_order": {"agree": 3, "disagree": 0}, "mean_difference": -0.05, "mean_absolute_difference_as_percent_of_the_mean_size": 4.9, "mean_absolute_difference_in_changes_between_members_as_percent_of_their_mean_size": 2.0}, "LDA against r²SCAN+rVV10": {"on_each_member's_sign": {"agree": 3, "disagree": 0}, "on_each_pair's_order": {"agree": 3, "disagree": 0}, "mean_difference": -0.0887, "mean_absolute_difference_as_percent_of_the_mean_size": 8.6, "mean_absolute_difference_in_changes_between_members_as_percent_of_their_mean_size": 2.0}, "one-shot HSE06 against r²SCAN+rVV10": {"on_each_member's_sign": {"agree": 3, "disagree": 0}, "on_each_pair's_order": {"agree": 3, "disagree": 0}, "mean_difference": -0.0287, "mean_absolute_difference_as_percent_of_the_mean_size": 2.8, "mean_absolute_difference_in_changes_between_members_as_percent_of_their_mean_size": 14.3}, "HSE06 against r²SCAN+rVV10": {"on_each_member's_sign": {"agree": 3, "disagree": 0}, "on_each_pair's_order": {"agree": 3, "disagree": 0}, "mean_difference": -0.028, "mean_absolute_difference_as_percent_of_the_mean_size": 2.7, "mean_absolute_difference_in_changes_between_members_as_percent_of_their_mean_size": 8.2}}}, {"quantity": "the mean surface stress, in N/m", "methods_and_checks": ["Single points, in VASP unless another code is named, on r²SCAN+rVV10 structures that the learned potential PET-MAD searched, at 0 K with static nuclei. One-shot HSE06 is HSE06's energy and levels on r²SCAN+rVV10's orbitals, without self-consistency. It hasn't been checked against measurements. A search with twice the effort, from another seed, found a lower form, by over 0.02 J/m², in 3 of 34 films with an ending or moved ions that keep their phase. The largest gain was 0.09 J/m², or 8% of their mean surface energy. The records give the forms so found, but a film with no such start may have missed as much."], "members": [{"member": "HfO2", "note": "A film that we count as having left this phase is 0.09 J/m² lower in r²SCAN+rVV10. The bare film that its change counts from is only metastable, 0.19 J/m² over one that has left the phase, in r²SCAN+rVV10.", "r²SCAN+rVV10": 1.52}, {"member": "ZrO2", "note": "The bare film that its change counts from is only metastable, 0.03 J/m² over one that has left the phase, in r²SCAN+rVV10.", "r²SCAN+rVV10": 1.17}, {"member": "Hf0.5Zr0.5O2", "note": "A film that we count as having left this phase is 0.04 J/m² lower in r²SCAN+rVV10. The bare film that its change counts from is only metastable, 0.13 J/m² over one that has left the phase, in r²SCAN+rVV10.", "r²SCAN+rVV10": 1.32}]}]}